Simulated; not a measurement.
{"material": "amorphous SiO₂/largely crystalline HfO₂ with an oxide layer of 75% Ti and 25% Ce", "family": "dipole layers between amorphous silica and largely crystalline hafnia", "design": {"dopant": "Ti", "codopant": "Ce", "share": 25}, "added_cations_1e14_per_cm2": {"Ce": 1.81, "Ti": 5.44}, "method": "Learned potentials made this structure. NEP89 quenched the two films, and PET-MAD relaxed them, and then, with every mass set to 25 u, melted the middle of the stack at 5000 K, held it at 3200 K for 4.5 ps, cooled it to 1400 K in 9 ps and then to 100 K, and relaxed it. r²SCAN at 500 eV (PAW, Γ point, dipole correction) then relaxed it for up to 12 steps, towards 0.12 eV/Å. Atoms tagged 0 stayed where the potentials put them, and those tagged 2 moved as one body. The undoped stacks' and crystalline oxides' values were calculated beforehand in the DFT code, with the same PAW files. A threshold shift is the vacuum step of a blank, which is the same stack with a layer of HfO₂, less this stack's.", "check_against_measurements": "This method missed its check: for six elements, differences between mean shifts were 0.32 V off, where 0.25 was allowed and predicting no change gives 0.44. That supports a large change's direction, and not its size. The other quantities are unchecked. No measured shift was compared for Ce. Measured with Ti alone, in other stacks: about +0.25 V for 1 nm of its oxide (Maeng et al., Applied Physics Letters 96, 082905, 2010).", "limits": "There is no silicon channel, gate metal or fixed charge, and the layer was put at the interface by hand. The potentials have no explicit long-range electrostatics. PET-MAD's energies favour large dipoles more than r²SCAN's do, so it probably exaggerates differences between layers. The slab's free faces can set its gap. The melt's height is fixed by an assumed volume for each oxide, which the added thickness mostly repeats.", "note": "This is one small glass. Its step scatters from glass to glass by 0.6 to 1.2 V, depending on the layer, so only the mean of many is a prediction. A state's shares are as the DFT code divides it among the atoms, and another division would give other shares.", "zero_of_the_shifts": "The blank only adds HfO₂ to HfO₂, which should shift nothing, yet its vacuum step lies 0.26 ± 0.05 V from that of the stack with no layer, for an unknown cause. So the zero of these shifts is unsure by about that much, and those from the blank were mostly more negative than the measured ones.", "threshold_shift_of_all_cells_V": {"mean": -0.278, "standard_error": 0.061, "cells": 122, "mean_from_the_stack_with_no_layer": -0.015}, "r2SCAN": {"vacuum_step_hafnia_less_silica_eV": -1.431, "slab_gap_eV": 2.005, "highest_filled_state_shares": {"O": 0.95, "Si": 0.02, "Hf": 0.02, "Ti": 0.01, "Ce": 0.01}, "lowest_empty_state_shares": {"O": 0.03, "Si": 0.0, "Hf": 0.0, "Ti": 0.0, "Ce": 0.96}, "threshold_shift_V": -0.259, "largest_force_left_eV_per_angstrom": 0.094, "dopants": {"Ce": {"effective_coordination_number": 4.8, "oxygen_bond_angstrom": 2.19, "share_of_its_oxygens_on_Si": 0.0, "share_of_its_oxygens_on_Hf": 0.78}, "Ti": {"effective_coordination_number": 4.66, "oxygen_bond_angstrom": 1.896, "share_of_its_oxygens_on_Si": 0.37, "share_of_its_oxygens_on_Hf": 0.59}}, "Si_O_Si_bridges": 42, "oxygens_on_one_Si": 12, "O_O_bonds": 0}, "structure_from_the_learned_potentials": {"cell_angstrom": [10.5, 10.5, 29.0], "elements": "O O O O O O O O O Si O O Si Si O Si Si Si O O O O O O O Si O O O O O Si O O O O O O O O O O Si Si Si O Si O O O Si O O O Si Si O O Si Si Si O Si O Si Si O O Si O Si Si O Hf O O O O O O O Hf Hf O O O Hf Hf O Hf O O O Hf Hf O Hf O O O Hf O O O O O O Hf O O O O Hf O O Hf O Hf Hf O O O O Hf O Hf O O O O O Hf O Hf Hf O Hf Hf O Hf O Hf O O Ti Ti O O O O O O O Ti O O O O Ti Ce Ti O O O O Ce O Ti", "tags": "100100010010101110101101110110001101111000110010000000101110111110110000222121121221112121122211111112121211212221111122122112111222221221222122111111111111111111111111", "positions_angstrom": [[2.323, 2.379, 10.34], [7.977, 2.748, 6.864], [0.426, 9.484, 7.446], [0.907, 3.346, 15.131], [2.584, 2.646, 5.736], [4.185, 0.449, 6.198], [9.515, 9.741, 5.26], [1.557, 5.864, 9.801], [2.039, 4.202, 7.763], [7.746, 1.691, 8.06], [1.226, 2.048, 12.731], [6.371, 1.012, 7.603], [3.231, 1.744, 9.145], [0.568, 9.525, 5.82], [8.189, 4.71, 14.927], [5.095, 4.38, 9.27], [1.285, 5.91, 11.381], [9.56, 9.828, 8.234], [6.467, 10.442, 10.062], [1.297, 8.131, 5.322], [8.484, 6.176, 10.081], [3.91, 0.391, 9.751], [8.597, 4.931, 5.622], [10.22, 9.746, 12.524], [7.574, 2.231, 9.579], [2.183, 2.97, 11.836], [0.085, 3.268, 6.234], [7.938, 5.827, 12.595], [4.928, 8.637, 10.905], [8.351, 9.051, 7.479], [9.152, 0.88, 8.064], [5.559, 10.349, 6.856], [3.658, 3.106, 12.59], [2.393, 6.792, 12.129], [2.138, 6.81, 7.498], [9.724, 9.54, 9.818], [8.338, 8.278, 11.598], [8.411, 10.114, 14.936], [10.362, 6.539, 11.777], [9.245, 4.48, 8.206], [2.243, 1.184, 7.889], [7.773, 6.522, 7.574], [8.763, 6.706, 11.565], [5.195, 8.424, 12.549], [9.147, 3.828, 6.698], [1.614, 5.299, 5.44], [5.229, 3.405, 12.142], [8.038, 7.598, 5.237], [1.598, 0.23, 5.487], [6.657, 4.666, 8.833], [1.607, 3.85, 6.244], [4.051, 5.562, 8.756], [10.165, 6.702, 6.602], [6.602, 9.758, 5.716], [7.084, 1.24, 10.766], [1.216, 6.734, 6.163], [1.431, 4.385, 11.884], [6.345, 9.426, 13.134], [5.067, 9.74, 9.69], [2.69, 1.112, 6.319], [6.752, 10.17, 14.514], [0.69, 0.645, 14.714], [9.133, 9.67, 11.333], [3.809, 8.804, 13.332], [0.423, 2.149, 14.13], [8.066, 5.465, 8.754], [5.114, 4.427, 10.902], [8.34, 0.589, 11.551], [8.619, 6.443, 6.201], [5.19, 9.317, 8.088], [2.451, 5.576, 8.511], [8.099, 9.102, 5.867], [5.592, 3.972, 21.946], [4.122, 7.473, 23.333], [2.826, 2.226, 23.708], [1.724, 9.215, 20.096], [5.268, 9.223, 23.759], [10.048, 7.528, 18.605], [4.167, 2.374, 19.479], [8.121, 3.974, 21.756], [5.641, 5.57, 15.791], [6.708, 5.723, 22.237], [1.458, 2.226, 22.233], [7.271, 0.662, 17.9], [9.466, 5.55, 19.927], [4.252, 5.727, 19.578], [1.459, 9.225, 22.231], [3.39, 7.6, 19.593], [0.02, 2.223, 23.76], [5.879, 9.405, 17.839], [4.588, 2.544, 15.606], [2.827, 9.228, 23.706], [2.825, 5.729, 23.707], [4.122, 0.473, 23.336], [8.117, 3.933, 19.661], [10.188, 9.147, 16.406], [0.388, 2.098, 18.572], [4.521, 0.41, 17.866], [9.305, 2.474, 14.067], [5.08, 7.614, 18.052], [9.562, 3.812, 16.041], [2.872, 7.475, 21.749], [7.674, 6.399, 17.793], [5.267, 5.722, 23.758], [1.767, 0.522, 18.118], [8.076, 5.726, 23.712], [6.919, 2.198, 20.128], [8.94, 7.338, 16.525], [0.342, 3.975, 21.947], [7.219, 9.181, 19.989], [0.343, 7.475, 21.946], [0.02, 9.224, 23.759], [9.373, 7.474, 23.339], [5.968, 3.964, 13.491], [7.573, 2.636, 16.12], [3.04, 4.082, 19.503], [9.516, 3.863, 18.105], [0.898, 9.122, 18.232], [4.121, 3.972, 23.337], [8.122, 0.474, 21.754], [9.839, 1.648, 16.791], [8.078, 2.226, 23.713], [8.123, 7.473, 21.754], [3.221, 0.55, 19.586], [1.641, 5.762, 19.956], [6.709, 2.225, 22.238], [6.605, 1.235, 14.126], [2.289, 7.775, 17.957], [1.434, 3.907, 18.225], [2.872, 0.475, 21.75], [5.594, 0.475, 21.946], [9.374, 0.473, 23.337], [0.343, 0.474, 21.942], [1.457, 5.726, 22.233], [5.64, 5.683, 17.846], [5.268, 2.223, 23.763], [6.71, 9.224, 22.236], [8.15, 0.61, 19.758], [5.596, 7.473, 21.945], [9.372, 3.974, 23.34], [8.077, 9.227, 23.711], [8.206, 7.304, 19.597], [2.869, 3.975, 21.752], [0.019, 5.725, 23.761], [8.831, 0.076, 16.834], [6.888, 6.021, 14.118], [5.948, 9.711, 15.832], [9.435, 2.219, 19.944], [6.035, 2.079, 11.657], [1.013, 8.239, 14.359], [7.91, 8.847, 17.492], [6.947, 5.774, 20.126], [1.727, 2.174, 20.14], [0.249, 5.502, 18.622], [9.745, 10.463, 18.679], [7.858, 7.346, 14.887], [5.585, 6.935, 13.066], [2.968, 6.175, 14.86], [7.429, 2.817, 14.394], [5.508, 2.301, 17.57], [10.367, 9.631, 14.326], [4.407, 2.904, 8.841], [6.69, 3.984, 18.247], [4.366, 9.348, 19.784], [10.258, 5.745, 16.665], [3.769, 4.308, 15.22], [4.085, 4.26, 17.553], [2.575, 7.548, 13.753]]}, "structure_after_r2SCAN": {"cell_angstrom": [10.5, 10.5, 29.0], "elements": "O O O O O O O O O Si O O Si Si O Si Si Si O O O O O O O Si O O O O O Si O O O O O O O O O O Si Si Si O Si O O O Si O O O Si Si O O Si Si Si O Si O Si Si O O Si O Si Si O Hf O O O O O O O Hf Hf O O O Hf Hf O Hf O O O Hf Hf O Hf O O O Hf O O O O O O Hf O O O O Hf O O Hf O Hf Hf O O O O Hf O Hf O O O O O Hf O Hf Hf O Hf Hf O Hf O Hf O O Ti Ti O O O O O O O Ti O O O O Ti Ce Ti O O O O Ce O Ti", "tags": "100100010010101110101101110110001101111000110010000000101110111110110000222121121221112121122211111112121211212221111122122112111222221221222122111111111111111111111111", "positions_angstrom": [[2.355, 2.43, 10.298], [7.977, 2.748, 6.864], [0.426, 9.484, 7.446], [0.943, 3.316, 15.047], [2.584, 2.646, 5.736], [4.185, 0.449, 6.198], [9.515, 9.741, 5.26], [1.539, 5.827, 9.794], [2.039, 4.202, 7.763], [7.746, 1.691, 8.06], [1.207, 2.037, 12.636], [6.371, 1.012, 7.603], [3.251, 1.761, 9.116], [0.568, 9.525, 5.82], [8.224, 4.692, 14.842], [5.092, 4.372, 9.246], [1.327, 5.916, 11.38], [9.56, 9.828, 8.234], [6.5, 10.411, 10.043], [1.297, 8.131, 5.322], [8.508, 6.207, 10.055], [3.95, 0.429, 9.74], [8.597, 4.931, 5.622], [10.309, 9.762, 12.464], [7.581, 2.224, 9.58], [2.222, 2.96, 11.81], [0.085, 3.268, 6.234], [7.915, 5.79, 12.534], [4.911, 8.657, 10.898], [8.351, 9.051, 7.479], [9.152, 0.88, 8.064], [5.559, 10.349, 6.856], [3.692, 3.004, 12.579], [2.412, 6.895, 12.042], [2.138, 6.81, 7.498], [9.732, 9.507, 9.804], [8.407, 8.259, 11.639], [8.455, 10.088, 14.848], [10.373, 6.45, 11.802], [9.245, 4.48, 8.206], [2.243, 1.184, 7.889], [7.773, 6.522, 7.574], [8.788, 6.679, 11.555], [5.198, 8.435, 12.532], [9.147, 3.828, 6.698], [1.614, 5.299, 5.44], [5.24, 3.347, 12.11], [8.038, 7.598, 5.237], [1.598, 0.23, 5.487], [6.657, 4.666, 8.833], [1.607, 3.85, 6.244], [4.051, 5.562, 8.756], [10.165, 6.702, 6.602], [6.602, 9.758, 5.716], [7.113, 1.205, 10.752], [1.216, 6.734, 6.163], [1.584, 4.424, 11.94], [6.376, 9.424, 13.079], [5.077, 9.748, 9.683], [2.69, 1.112, 6.319], [6.799, 10.152, 14.458], [0.763, 0.627, 14.662], [9.177, 9.653, 11.322], [3.839, 8.839, 13.348], [0.451, 2.115, 14.059], [8.066, 5.465, 8.754], [5.088, 4.369, 10.878], [8.368, 0.56, 11.539], [8.619, 6.443, 6.201], [5.19, 9.317, 8.088], [2.451, 5.576, 8.511], [8.099, 9.102, 5.867], [5.651, 3.923, 21.834], [4.181, 7.424, 23.221], [2.886, 2.177, 23.596], [1.768, 9.154, 19.981], [5.328, 9.173, 23.647], [10.091, 7.486, 18.5], [4.21, 2.333, 19.361], [8.181, 3.925, 21.644], [5.664, 5.518, 15.698], [6.768, 5.673, 22.125], [1.517, 2.176, 22.121], [7.327, 0.633, 17.8], [9.511, 5.515, 19.827], [4.295, 5.679, 19.489], [1.518, 9.175, 22.119], [3.433, 7.554, 19.485], [0.079, 2.173, 23.648], [5.937, 9.352, 17.791], [4.57, 2.485, 15.543], [2.886, 9.178, 23.594], [2.885, 5.68, 23.595], [4.181, 0.423, 23.224], [8.162, 3.894, 19.553], [10.223, 9.107, 16.315], [0.44, 2.046, 18.464], [4.584, 0.356, 17.801], [9.335, 2.441, 13.998], [5.133, 7.567, 17.974], [9.595, 3.791, 15.952], [2.931, 7.425, 21.637], [7.719, 6.356, 17.68], [5.326, 5.673, 23.646], [1.814, 0.469, 18.009], [8.136, 5.676, 23.6], [6.973, 2.152, 20.019], [8.987, 7.299, 16.423], [0.401, 3.926, 21.835], [7.25, 9.144, 19.879], [0.402, 7.426, 21.834], [0.08, 9.175, 23.647], [9.432, 7.425, 23.227], [5.974, 3.944, 13.438], [7.62, 2.649, 16.05], [3.089, 4.036, 19.383], [9.558, 3.835, 18.008], [0.952, 9.069, 18.119], [4.18, 3.923, 23.225], [8.181, 0.425, 21.642], [9.866, 1.61, 16.694], [8.137, 2.177, 23.601], [8.183, 7.424, 21.642], [3.27, 0.506, 19.473], [1.691, 5.719, 19.843], [6.768, 2.175, 22.126], [6.636, 1.225, 14.106], [2.348, 7.736, 17.831], [1.474, 3.857, 18.111], [2.931, 0.426, 21.638], [5.653, 0.425, 21.834], [9.434, 0.424, 23.225], [0.402, 0.425, 21.83], [1.516, 5.677, 22.121], [5.684, 5.638, 17.758], [5.328, 2.174, 23.651], [6.769, 9.175, 22.124], [8.205, 0.577, 19.656], [5.655, 7.424, 21.833], [9.431, 3.924, 23.228], [8.137, 9.178, 23.599], [8.252, 7.267, 19.481], [2.928, 3.925, 21.64], [0.078, 5.675, 23.649], [8.874, 0.032, 16.754], [6.889, 6.012, 14.069], [6.012, 9.683, 15.781], [9.484, 2.179, 19.828], [6.063, 2.033, 11.648], [1.018, 8.192, 14.309], [7.966, 8.797, 17.422], [7.0, 5.733, 20.014], [1.776, 2.122, 20.025], [0.292, 5.455, 18.522], [9.798, 10.416, 18.586], [7.866, 7.336, 14.814], [5.576, 6.938, 13.035], [2.969, 6.15, 14.768], [7.459, 2.815, 14.317], [5.56, 2.248, 17.448], [10.421, 9.615, 14.261], [4.422, 2.908, 8.776], [6.716, 3.941, 18.166], [4.41, 9.297, 19.703], [10.303, 5.712, 16.57], [3.778, 4.274, 15.154], [4.125, 4.229, 17.451], [2.608, 7.557, 13.712]]}, "run_times": ["melt and quench of 2 cells with the learned potential PET-MAD, 64 runs (168 atoms): 2,931 to 5,860 s each on 4 vCPUs (AMD EPYC).", "r²SCAN relaxation, 128 runs (168 atoms): 215 to 11,271 s each on 16 vCPUs (AMD EPYC, Intel Xeon).", "HSE06 single point, 4 runs (168 atoms): 455 to 694 s each on 16 vCPUs (AMD EPYC)."]}